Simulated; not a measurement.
{"formula": "Ti3Au4Al", "space_group": "I4/mmm", "property": "Mössbauer parameters", "of": {"nucleus": "197Au"}, "method": {"name": "r²SCAN", "program": "dft", "known_error": "Those of linear gold(I) were 11 to 38% too small, and those of square-planar gold(III) up to 1.9 mm/s off, most of all where the measured one is near zero. These runs use the DFT code's usual PAW data, as the ground state did."}, "notes": ["The hyperfine field rests on the calculated magnetic order, leaves out its orbital and dipolar parts, which can be as large, and isn't given as a value. It has hardly been tested at this nucleus, and may be several times off.", "Spin–orbit coupling is left out, which can move the gradients at and beside Au. In our tests it moved some heavy elements' by next to nothing, and Bi's in Bi₂Se₃ by over half.", "The gradients are those of the magnetic state, whose order, uneven filling of the orbitals or slight distortion can give a site a gradient or an asymmetry that the structure's symmetry forbids.", "The line was fitted to shifts from −1.47 to +2.45 mm/s, so one outside that range may be further off.", "The remaining notes are on the crystal's structure and ground state.", "r²SCAN can give a metal moments that are too large, or that the real one lacks, and can choose the wrong order."], "values": {"sites": {"Au": {"isomer_shift_mm_per_s": null, "quadrupole_splitting_mm_per_s": 0.4, "Vzz_1e21_V_per_m2": 3.54, "asymmetry": 0.58, "Vzz_axis": "at right angles to c", "contact_hyperfine_field_T": null}}}, "structure": {"cell": {"a": 4.416, "c": 13.8}, "sites": [["Ti", "2a", 0, 0, 0], ["Ti", "4e", 0, 0, 0.2553], ["Au", "8g", 0, 0.5, 0.1168], ["Al", "2b", 0, 0, 0.5]], "relaxed_in": "r²SCAN", "starting_structure": "a calculated one from the Alexandria database"}, "ground_state": {"method": "r²SCAN", "program": "dft", "energy_above_hull_meV_per_atom": 58, "magnetic_order": "ferromagnetic"}, "notes_on_the_results": {"notes": ["The parameters are for atoms at rest. Velocities are for the γ ray of 77.3 keV. The splitting has the sign of eQVzz, for the ground level's tabulated quadrupole moment Q of +547 mb (Stone, IAEA, INDC(NDS)-0833, 2021).", "At Au the isomer shift comes out as +4.64 mm/s.", "At Au the calculation gives a contact hyperfine field of −45.2 T, counted as positive along the crystal's net spin moment.", "By Löwdin's projections in the DFT code, Au's d orbitals hold 9.58 electrons, and dxy + dx²−y² − (dxz + dyz)/2 − dz² is −0.01, with z along the axis of Vzz. These counts move charge from anions to cations, so they compare only between sites with like neighbours, and to about 0.03 electron. A positive imbalance makes Vzz more positive, but uneven p orbitals, which aren't counted, often outweigh it.", "The isomer shift is against a source in Pt, from the density at the nucleus by a straight line that is fitted to the measured shifts of 12 sites. It misses those by nearly a fifth of their range, so the shift isn't given as a value."]}, "run_times": {"this_property": ["r²SCAN single point with electric field gradients (8 atoms, 3,087 k-points, spin-polarised): 1.8 min on 16 vCPUs (Intel Xeon).", "r²SCAN single point with electric field gradients on a coarser k-mesh as a check (8 atoms, 1,600 k-points, spin-polarised): 71 s on 4 vCPUs (Intel Xeon).", "r²SCAN single point (8 atoms, 784 k-points, spin-polarised): 67 s on 4 vCPUs (Intel Xeon).", "Together these used 38 vCPU-minutes."]}}